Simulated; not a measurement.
{"formula": "SrPdZn4", "space_group": "Pmma", "property": "plasma frequency and Fermi velocity", "method": {"name": "r²SCAN", "program": "The DFT code and BoltzTraP2 26.3.1", "known_error": "In our tests on 28 metals, its plasma frequencies missed the measured ones by 13% in the median and were mostly too high, most of all in the magnets Fe and FeSn, at 1.7 and 2.6 times the measured."}, "notes": ["BoltzTraP2 interpolated the bands from 1020 irreducible k-points. The sums over the Fermi surface are at 300 K, without spin–orbit coupling. The plasma frequency is Drude's, unscreened. All electrons are taken to have one mean free path λ, which isn't calculated. Correlations that make electrons heavier are left out."], "values": {"plasma_frequency_eV": 4.82, "rms_fermi_velocity_1e5_m_per_s": 6.56, "resistivity_times_mean_free_path_1e-16_ohm_m2": 15.2, "lowest_plasma_frequency_eV": 3.39, "highest_plasma_frequency_eV": 5.67, "resistivity_times_mean_free_path_along_best_axis_1e-16_ohm_m2": 11.9, "resistivity_times_mean_free_path_along_worst_axis_1e-16_ohm_m2": 25.2}, "structure": {"cell": {"a": 7.783, "b": 4.085, "c": 7.431}, "sites": [["Sr", "2e", 0.25, 0, 0.4009], ["Pd", "2e", 0.25, 0, 0.801], ["Zn", "2a", 0, 0, 0], ["Zn", "2f", 0.25, 0.5, 0.0564], ["Zn", "4j", 0.0505, 0.5, 0.7544]], "relaxed_in": "r²SCAN", "starting_structure": "a calculated one from the Alexandria database"}, "ground_state": {"method": "r²SCAN", "program": "dft", "energy_above_hull_meV_per_atom": 90, "magnetic_order": "none"}, "notes_on_the_results": {"notes": ["The plasma frequency is 5.67 eV along b, 5.10 along a and 3.39 along c, with a root mean square of 4.82. On their own k-mesh, these sums have 0.41 states per eV and atom at the Fermi level.", "The resistivity times λ is 11.9 × 10⁻¹⁶ Ω m² along b, 13.8 along a and 25.2 along c, with a harmonic mean of 15.2."]}, "run_times": {"this_property": ["r²SCAN single point with band energies, 7 runs (12 atoms, 192 k-points): from 8 s (bands at 69 k-points) to 26 s (bands at 1,020 k-points) on 16 vCPUs, summing to 2.2 min.", "BoltzTraP2, band interpolation and Boltzmann transport, 4 runs (12 atoms, 8 bands): from 6 s (69 irreducible k-points) to 14 s (1,020 irreducible k-points) on 4 vCPUs, summing to 37 s.", "Together these used 38 vCPU-minutes."]}}